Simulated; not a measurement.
{"formula": "Y3Fe4CmO12", "space_group": "Pm", "property": "band gap", "method": {"name": "HSE06, without phonons or spin–orbit coupling, but for the values that name the coupling", "program": "dft", "known_error": "We have no test on such magnets, and in our tests on four magnetic dioxides of actinides HSE06 missed the measured gap by 0.3 eV on average."}, "notes": ["Excitations within a partly filled d shell can absorb light far below this gap.", "That is with the moments along c, and is only an estimate, since a magnet's band edges may be other states in the two methods.", "Coordinates of k are in the reciprocal axes of the conventional cell.", "The remaining notes are on the crystal's structure and ground state.", "Nearly all the compounds of Cm from which the hull is built are copies of like elements' compounds, so a missing competing phase is likelier than usual.", "r²SCAN+U can choose the wrong magnetic order, or give one to a crystal that really has none."], "caution": "The crystal's structure or ground state is in some doubt; see the notes after the results.", "values": {"band_gap_eV": 3.64, "gap_type": "direct", "valence_top_at": "zone-boundary point k = (0.5, 0.5, 0)", "conduction_bottom_at": "zone-boundary point k = (0.5, 0.5, 0)", "least_direct_gap_eV": 3.64, "band_gap_with_spin_orbit_eV": 3.15, "sizes_of_the_largest_moments_within_atomic_spheres_μB": {"Cm": 6.38, "Fe": 3.98}}, "structure": {"cell": {"a": 5.318, "b": 7.663, "c": 5.613, "beta": 89.92}, "sites": [["Y", "1a", 0, 0, 0], ["Y", "1a", 0.4638, 0, 0.5036], ["Y", "1b", 0.5004, 0.5, 0.6369], ["Fe", "2c", 0.4819, 0.2474, 0.0697], ["Fe", "2c", 0.9808, 0.2482, 0.5684], ["Cm", "1b", 0.9648, 0.5, 0.1317], ["O", "1a", 0.5952, 0, 0.1127], ["O", "1a", 0.8696, 0, 0.6089], ["O", "1b", 0.0927, 0.5, 0.5407], ["O", "1b", 0.3853, 0.5, 0.0305], ["O", "2c", 0.1754, 0.1908, 0.2662], ["O", "2c", 0.2844, 0.1906, 0.7685], ["O", "2c", 0.6714, 0.3046, 0.377], ["O", "2c", 0.783, 0.3012, 0.8682]], "relaxed_in": "r²SCAN+U (U = 2.5 eV on Fe)", "starting_structure": "a guess, made by putting other elements into another crystal's structure, with its cell estimated from like compounds, by learned potentials and a fit to DFT's volumes"}, "ground_state": {"method": "r²SCAN+U", "program": "dft", "energy_above_hull_meV_per_atom": 3, "band_gap_eV": 2.5, "band_gap_with_spin_orbit_eV": 2.02, "magnetic_order": "ferrimagnetic", "kind_of_order_is_decided_in_this_method": false}, "notes_on_the_results": {"notes": ["Both edges belong to the majority spin.", "The gap with spin–orbit coupling is HSE06's, less the 0.49 eV that the coupling takes from the gap in r²SCAN+U on this structure.", "The remaining notes are on the crystal's structure and ground state.", "The magnetic order is undecided, since most of the net moment is that of Cm spins, alone or in chains or layers, on which the other spins' couplings largely cancel, and no order was obtained that differs only in that these alternate."]}, "run_times": {"this_property": ["HSE06 single point with band energies (20 atoms, 32 k-points, bands at 1 k-point, spin-polarised): 7.3 min on 16 vCPUs (Intel Xeon)."]}}